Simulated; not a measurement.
{"material": "amorphous SiO₂/largely crystalline HfO₂ with an oxide layer of Lu", "family": "dipole layers between amorphous silica and largely crystalline hafnia", "design": {"dopant": "Lu", "codopant": null, "share": 50}, "added_cations_1e14_per_cm2": {"Lu": 7.26}, "method": "Learned potentials made this structure. NEP89 quenched the two films, and PET-MAD relaxed them, and then, with every mass set to 25 u, melted the middle of the stack at 5000 K, held it at 3200 K for 4.5 ps, cooled it to 1400 K in 9 ps and then to 100 K, and relaxed it. r²SCAN at 500 eV (PAW, Γ point, dipole correction) then relaxed it for up to 12 steps, towards 0.12 eV/Å. Atoms tagged 0 stayed where the potentials put them, and those tagged 2 moved as one body. The undoped stacks' and crystalline oxides' values were calculated beforehand in the DFT code, with the same PAW files. A threshold shift is the vacuum step of a blank, which is the same stack with a layer of HfO₂, less this stack's.", "check_against_measurements": "This method missed its check: for six elements, differences between mean shifts were 0.32 V off, where 0.25 was allowed and predicting no change gives 0.44. That supports a large change's direction, and not its size. The other quantities are unchecked. No measured shift was compared for Lu.", "limits": "There is no silicon channel, gate metal or fixed charge, and the layer was put at the interface by hand. The potentials have no explicit long-range electrostatics. PET-MAD's energies favour large dipoles more than r²SCAN's do, so it probably exaggerates differences between layers. The slab's free faces can set its gap. The melt's height is fixed by an assumed volume for each oxide, which the added thickness mostly repeats.", "note": "This is one small glass. Its step scatters from glass to glass by 0.6 to 1.2 V, depending on the layer, so only the mean of many is a prediction. A state's shares are as the DFT code divides it among the atoms, and another division would give other shares.", "zero_of_the_shifts": "The blank only adds HfO₂ to HfO₂, which should shift nothing, yet its vacuum step lies 0.26 ± 0.05 V from that of the stack with no layer, for an unknown cause. So the zero of these shifts is unsure by about that much, and those from the blank were mostly more negative than the measured ones. This layer's mean shift is negative from the blank and positive from the stack with no layer, so the calculation doesn't show which way it moves a threshold.", "threshold_shift_of_all_cells_V": {"mean": -0.252, "standard_error": 0.076, "cells": 128, "mean_from_the_stack_with_no_layer": 0.013}, "r2SCAN": {"vacuum_step_hafnia_less_silica_eV": -2.109, "slab_gap_eV": 3.215, "highest_filled_state_shares": {"Si": 0.0, "O": 0.95, "Hf": 0.05, "Lu": 0.0}, "lowest_empty_state_shares": {"Si": 0.0, "O": 0.49, "Hf": 0.51, "Lu": 0.0}, "threshold_shift_V": 0.948, "largest_force_left_eV_per_angstrom": 0.109, "dopants": {"Lu": {"effective_coordination_number": 5.39, "oxygen_bond_angstrom": 2.206, "share_of_its_oxygens_on_Si": 0.69, "share_of_its_oxygens_on_Hf": 0.59}}, "Si_O_Si_bridges": 35, "oxygens_on_one_Si": 27, "O_O_bonds": 0}, "structure_from_the_learned_potentials": {"cell_angstrom": [10.5, 10.5, 30.0], "elements": "Si Si O O Si O Si O Si Si O O O O O O Si O O Si O O Si O O O O O Si O O O O Si O O Si Si O O Si O Si Si O O Si Si O O O O O O Si O O O O O O O Si O O Si O Si Si O O Si O O O O O O Hf O Hf O O O Hf O O O O O O O Hf O O Hf O O O Hf O Hf Hf Hf Hf O Hf O Hf Hf O Hf O O O O O Hf O O Hf Hf O O Hf Hf O O O O O O O O O Hf Hf O O O Hf O Hf Hf Lu O Lu O O Lu Lu Lu O O Lu O O O O O Lu O O Lu", "tags": "01010000111000011101111001001111111001100001110001010110001110011110111022211112211121111122122211112122122121122121211221212111121112221121111211111111111111111111", "positions_angstrom": [[4.026, 0.804, 6.453], [8.908, 3.454, 13.619], [7.85, 9.579, 5.607], [6.166, 7.708, 10.063], [6.425, 9.243, 6.364], [7.815, 1.216, 8.82], [9.622, 6.257, 6.282], [5.628, 2.714, 9.1], [1.237, 1.327, 16.303], [2.505, 2.567, 11.096], [1.293, 3.337, 11.897], [0.784, 2.546, 5.762], [5.471, 4.987, 5.813], [0.204, 5.222, 5.582], [9.85, 6.064, 7.901], [5.428, 5.237, 10.025], [6.782, 1.882, 9.907], [2.061, 9.741, 9.673], [6.724, 6.075, 7.874], [6.561, 6.264, 9.502], [10.061, 4.358, 9.846], [3.58, 3.645, 10.563], [8.663, 4.352, 10.647], [9.876, 7.841, 5.935], [8.093, 5.905, 5.772], [3.174, 7.585, 12.31], [2.8, 4.302, 5.701], [1.184, 4.244, 7.774], [5.041, 10.106, 15.626], [6.231, 0.701, 10.858], [1.473, 6.263, 9.526], [1.989, 1.863, 9.752], [10.089, 1.648, 16.063], [4.658, 3.981, 9.405], [7.721, 3.048, 10.563], [3.598, 0.368, 7.986], [8.024, 10.09, 8.73], [1.212, 4.2, 13.266], [4.523, 5.457, 13.568], [4.524, 2.376, 6.297], [1.084, 0.961, 6.065], [5.212, 10.276, 5.98], [9.383, 9.387, 6.176], [4.145, 7.084, 13.495], [2.575, 3.733, 14.073], [0.459, 8.872, 14.242], [1.238, 4.073, 6.163], [2.177, 0.593, 8.775], [4.113, 4.438, 7.954], [6.447, 6.37, 15.762], [6.049, 7.687, 5.966], [2.735, 2.122, 16.166], [2.629, 0.649, 5.584], [8.31, 9.477, 10.205], [7.788, 5.56, 15.331], [6.734, 9.429, 7.967], [9.28, 9.691, 7.782], [1.032, 0.646, 7.653], [8.959, 4.357, 12.274], [9.988, 0.151, 12.063], [7.924, 5.74, 10.259], [10.432, 10.447, 5.484], [4.257, 4.004, 6.396], [3.976, 4.68, 16.168], [5.548, 7.936, 13.247], [9.294, 9.33, 11.492], [10.388, 8.14, 11.335], [0.467, 5.274, 8.794], [4.082, 4.283, 14.586], [3.558, 10.163, 14.978], [8.662, 9.936, 15.289], [6.55, 6.152, 6.28], [5.515, 9.834, 23.705], [7.981, 8.415, 22.362], [2.966, 9.958, 23.818], [1.791, 10.008, 20.147], [1.207, 10.276, 16.82], [0.236, 1.278, 21.74], [2.926, 3.423, 17.892], [10.488, 9.986, 23.861], [9.817, 1.411, 23.508], [7.863, 8.283, 17.88], [0.275, 8.249, 21.887], [1.871, 6.881, 20.074], [9.584, 4.749, 23.375], [5.47, 8.685, 16.334], [4.856, 2.858, 14.446], [6.193, 5.287, 18.044], [7.205, 3.301, 20.042], [7.598, 6.134, 20.274], [3.077, 6.615, 23.746], [8.005, 4.563, 22.191], [7.998, 1.558, 19.068], [0.581, 3.074, 23.654], [8.45, 6.441, 23.836], [6.737, 10.019, 22.135], [9.683, 0.342, 19.082], [3.142, 1.555, 12.199], [5.4, 5.071, 21.631], [4.623, 6.506, 17.066], [5.545, 1.359, 21.899], [6.066, 9.606, 18.314], [4.22, 8.297, 23.256], [1.91, 3.07, 22.129], [7.84, 6.408, 18.257], [2.733, 8.324, 21.842], [1.622, 10.021, 22.212], [8.493, 6.65, 14.362], [4.272, 1.111, 23.509], [0.886, 1.229, 19.68], [1.934, 2.959, 20.061], [9.642, 8.09, 23.413], [0.39, 6.501, 23.717], [5.299, 7.639, 18.768], [2.81, 4.862, 21.901], [9.682, 2.847, 19.418], [5.798, 1.801, 24.516], [5.406, 4.347, 19.626], [8.705, 5.372, 16.653], [8.668, 3.021, 24.217], [6.946, 6.389, 22.318], [1.204, 6.438, 18.274], [8.056, 0.931, 22.787], [4.549, 2.804, 18.866], [4.34, 4.998, 23.41], [8.954, 4.462, 20.343], [1.184, 2.101, 17.851], [4.257, 9.982, 19.048], [3.588, 7.266, 15.057], [3.496, 3.075, 23.579], [7.912, 2.721, 17.396], [9.718, 5.633, 18.894], [1.339, 1.071, 14.52], [5.569, 6.827, 23.692], [2.75, 1.206, 21.987], [1.704, 6.525, 22.147], [10.036, 0.29, 14.057], [6.952, 10.444, 20.027], [6.028, 4.354, 24.196], [0.065, 4.787, 21.63], [3.307, 1.566, 14.153], [0.294, 7.748, 17.11], [3.583, 8.361, 19.773], [6.857, 2.868, 23.277], [9.562, 9.589, 17.32], [7.652, 0.248, 17.539], [1.992, 8.591, 15.781], [7.756, 4.092, 14.62], [1.139, 5.773, 13.127], [7.345, 1.403, 15.755], [6.248, 9.156, 11.484], [9.897, 3.539, 17.241], [5.368, 0.671, 16.782], [2.901, 7.605, 17.682], [1.932, 7.938, 10.614], [3.712, 5.259, 18.642], [5.234, 8.389, 21.464], [8.18, 8.8, 12.606], [8.601, 1.877, 13.771], [10.427, 3.733, 14.211], [7.113, 8.369, 14.65], [6.122, 10.416, 14.45], [1.317, 4.689, 17.36], [10.189, 7.196, 13.252]]}, "structure_after_r2SCAN": {"cell_angstrom": [10.5, 10.5, 30.0], "elements": "Si Si O O Si O Si O Si Si O O O O O O Si O O Si O O Si O O O O O Si O O O O Si O O Si Si O O Si O Si Si O O Si Si O O O O O O Si O O O O O O O Si O O Si O Si Si O O Si O O O O O O Hf O Hf O O O Hf O O O O O O O Hf O O Hf O O O Hf O Hf Hf Hf Hf O Hf O Hf Hf O Hf O O O O O Hf O O Hf Hf O O Hf Hf O O O O O O O O O Hf Hf O O O Hf O Hf Hf Lu O Lu O O Lu Lu Lu O O Lu O O O O O Lu O O Lu", "tags": "01010000111000011101111001001111111001100001110001010110001110011110111022211112211121111122122211112122122121122121211221212111121112221121111211111111111111111111", "positions_angstrom": [[4.026, 0.804, 6.453], [9.06, 3.69, 13.582], [7.85, 9.579, 5.607], [6.16, 7.729, 10.049], [6.425, 9.243, 6.364], [7.815, 1.216, 8.82], [9.622, 6.257, 6.282], [5.628, 2.714, 9.1], [1.447, 1.6, 16.189], [2.52, 2.632, 11.048], [1.334, 3.408, 11.894], [0.784, 2.546, 5.762], [5.471, 4.987, 5.813], [0.204, 5.222, 5.582], [9.85, 6.064, 7.901], [5.464, 5.246, 10.026], [6.816, 1.928, 9.905], [2.064, 9.757, 9.679], [6.724, 6.075, 7.874], [6.573, 6.29, 9.489], [10.077, 4.341, 9.822], [3.561, 3.732, 10.519], [8.681, 4.412, 10.61], [9.876, 7.841, 5.935], [8.093, 5.905, 5.772], [3.352, 7.806, 12.284], [2.8, 4.302, 5.701], [1.184, 4.244, 7.774], [5.201, 10.332, 15.532], [6.276, 0.775, 10.891], [1.47, 6.254, 9.541], [1.99, 1.874, 9.744], [10.287, 1.881, 15.974], [4.685, 4.004, 9.392], [7.744, 3.103, 10.563], [3.598, 0.368, 7.986], [8.024, 10.09, 8.73], [1.365, 4.387, 13.183], [4.695, 5.676, 13.49], [4.524, 2.376, 6.297], [1.084, 0.961, 6.065], [5.212, 10.276, 5.98], [9.383, 9.387, 6.176], [4.312, 7.292, 13.462], [2.75, 3.954, 13.974], [0.642, 9.119, 14.169], [1.238, 4.073, 6.163], [2.177, 0.593, 8.775], [4.113, 4.438, 7.954], [6.603, 6.621, 15.676], [6.049, 7.687, 5.966], [2.941, 2.386, 16.051], [2.629, 0.649, 5.584], [8.338, 9.493, 10.2], [7.944, 5.798, 15.287], [6.734, 9.429, 7.967], [9.28, 9.691, 7.782], [1.032, 0.646, 7.653], [9.035, 4.527, 12.22], [10.038, 0.302, 11.98], [7.957, 5.796, 10.212], [10.432, 10.447, 5.484], [4.257, 4.004, 6.396], [4.177, 4.926, 16.073], [5.709, 8.138, 13.265], [9.374, 9.445, 11.455], [10.493, 8.274, 11.32], [0.467, 5.274, 8.794], [4.258, 4.498, 14.496], [3.713, 10.37, 14.899], [8.833, 10.222, 15.18], [6.55, 6.152, 6.28], [5.727, 10.218, 23.57], [8.193, 8.798, 22.228], [3.178, 10.341, 23.684], [1.947, 10.404, 20.03], [1.422, 10.566, 16.75], [0.438, 1.687, 21.608], [3.114, 3.739, 17.768], [10.701, 10.369, 23.726], [10.029, 1.795, 23.374], [8.034, 8.631, 17.718], [0.482, 8.623, 21.757], [2.052, 7.226, 19.958], [9.796, 5.132, 23.241], [5.636, 8.931, 16.25], [5.053, 3.085, 14.347], [6.402, 5.634, 17.98], [7.416, 3.664, 19.92], [7.835, 6.54, 20.179], [3.289, 6.999, 23.611], [8.217, 4.946, 22.057], [8.18, 1.92, 18.932], [0.793, 3.458, 23.52], [8.662, 6.824, 23.701], [6.949, 10.403, 22.0], [9.853, 0.716, 18.959], [3.23, 1.66, 12.142], [5.619, 5.417, 21.504], [4.794, 6.798, 16.958], [5.757, 1.742, 21.765], [6.238, 9.947, 18.209], [4.432, 8.681, 23.122], [2.122, 3.454, 21.994], [8.04, 6.777, 18.168], [2.945, 8.708, 21.708], [1.834, 10.404, 22.077], [8.665, 6.858, 14.312], [4.484, 1.495, 23.374], [1.052, 1.608, 19.55], [2.135, 3.332, 19.921], [9.854, 8.474, 23.278], [0.602, 6.884, 23.582], [5.476, 7.97, 18.673], [3.023, 5.246, 21.767], [9.883, 3.227, 19.262], [6.01, 2.185, 24.382], [5.583, 4.665, 19.508], [8.874, 5.661, 16.604], [8.88, 3.404, 24.082], [7.158, 6.773, 22.184], [1.356, 6.768, 18.168], [8.268, 1.314, 22.653], [4.744, 3.126, 18.73], [4.552, 5.382, 23.276], [9.171, 4.83, 20.211], [1.382, 2.428, 17.715], [4.441, 10.319, 18.978], [3.738, 7.472, 15.013], [3.708, 3.459, 23.445], [8.106, 3.042, 17.246], [9.929, 6.056, 18.825], [1.527, 1.326, 14.42], [5.781, 7.211, 23.558], [2.962, 1.59, 21.853], [1.916, 6.908, 22.013], [10.217, 0.52, 13.952], [7.138, 10.806, 19.903], [6.24, 4.737, 24.062], [0.273, 5.148, 21.496], [3.517, 1.766, 14.06], [0.447, 8.068, 17.001], [3.771, 8.676, 19.627], [7.07, 3.252, 23.143], [9.738, 9.954, 17.196], [7.806, 0.594, 17.419], [2.163, 8.869, 15.706], [7.919, 4.309, 14.612], [1.312, 5.954, 12.949], [7.447, 1.723, 15.614], [6.312, 9.22, 11.431], [10.106, 3.818, 17.052], [5.498, 0.918, 16.679], [3.079, 7.926, 17.587], [2.042, 7.932, 10.587], [3.91, 5.579, 18.533], [5.473, 8.745, 21.357], [8.297, 8.931, 12.594], [8.776, 2.116, 13.714], [10.57, 4.025, 14.192], [7.32, 8.626, 14.606], [6.266, 10.67, 14.358], [1.501, 5.025, 17.245], [10.374, 7.391, 13.247]]}, "run_times": ["melt and quench of 2 cells with the learned potential PET-MAD, 64 runs (164 atoms): 2,737 to 4,659 s each on 4 vCPUs (AMD EPYC, Intel Xeon).", "r²SCAN relaxation, 128 runs (164 atoms): 130 to 1,307 s each on 16 vCPUs (AMD EPYC, Intel Xeon).", "HSE06 single point, 4 runs (164 atoms): 473 to 563 s each on 16 vCPUs (AMD EPYC)."]}